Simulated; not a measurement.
{"formula": "SrAgZn2F8", "space_group": "I-4", "property": "band gap and magnetic moments under pressure", "method": {"name": "r²SCAN, from cells of slightly less and more volume with the shape and atoms relaxed, at 0 K", "program": "dft", "known_error": "In our tests of r²SCAN on nine mostly stiff crystals without moments, the gap's dE/d ln V was on average 1.0 eV from the measured one and its dE/dP 7 meV per GPa, though a soft crystal's error per GPa can be many times that, and those tests say nothing of a magnet's slopes."}, "notes": ["The remaining notes are on the crystal's structure and ground state.", "r²SCAN can choose the wrong magnetic order, or give one to a crystal that really has none."], "caution": "Some of these results are doubtful; see the notes after them.", "structure": {"cell": {"a": 5.318, "c": 11.334}, "sites": [["Ag", "2a", 0, 0, 0], ["Sr", "2c", 0, 0.5, 0.25], ["Zn", "2b", 0, 0, 0.5], ["Zn", "2d", 0, 0.5, 0.75], ["F", "8g", 0.1917, 0.2663, 0.8404], ["F", "8g", 0.1932, 0.7367, 0.4229]], "relaxed_in": "r²SCAN", "starting_structure": "a calculated one from the Alexandria database"}, "values": {"gap_slope_with_pressure_meV_per_GPa": -0.5, "gap_slope_with_log_volume_eV": 0.04, "least_direct_gap_slope_with_log_volume_eV": 0.29, "log_moment_slope_with_log_volume": 0.03, "hydrostatic_bulk_modulus_GPa": 67.1}, "ground_state": {"method": "r²SCAN", "program": "dft", "energy_above_hull_meV_per_atom": 92, "band_gap_eV": 0.55, "magnetic_order": "ferromagnetic", "kind_of_order_is_decided_in_this_method": false}, "notes_on_the_results": {"notes": ["With 2% less and more volume (steps of 0.02 in ln V), and the shape and atoms relaxed, in the same magnetic order, the pressure changes by +1.42 and −1.27 GPa, which is a bulk modulus of 67.1 GPa. Each 1% of volume changes a by 0.23% and c by 0.54%.", "The r²SCAN gap changes by −2 meV when squeezed and by 0 meV when stretched, so dE/d ln V is 0.04 eV and dE/dP is −0.5 meV per GPa. The two sides differ, so that slope is rough.", "The least direct gap changes by −7 meV when squeezed and by +4 meV when stretched, so its dE/d ln V is 0.29 eV and its dE/dP is −4.3 meV per GPa.", "The integral of the spin density's size, which is 0.09 μB per atom, changes by −0.06% when squeezed and by +0.06% when stretched, so d ln m/d ln V is 0.03. The net moment doesn't change.", "A small strain leads to a lower energy, so the structure may be unstable, and these results are for it with its symmetry kept.", "A slope of under 1 eV in the volume is within the method's error, so even its sign is unsure.", "The remaining notes are on the crystal's structure and ground state.", "The magnetic order is undecided, since the lowest states are too close to rank with confidence.", "The gap depends on the order: in r²SCAN and on the same k-points, another state, with opposed spins and no net moment, has a gap that is 0.08 eV wider.", "Without a U, the gap in r²SCAN of a compound with moments on an open d shell can be several times too narrow."]}, "run_times": {"this_property": ["r²SCAN relaxation in a fixed cell, 5 runs (12 atoms, 245 k-points, spin-polarised): from 12 s (1 step) to 32 s (4 steps) on 16 vCPUs, summing to 93 s.", "r²SCAN single point with band energies, 3 runs (12 atoms, 245 k-points, bands at 28 k-points, spin-polarised): 11 to 18 s each on 16 vCPUs (Intel Xeon), summing to 47 s.", "Together these used 37 vCPU-minutes."]}}